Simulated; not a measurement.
{"formula": "FeSi4P4", "space_group": "P1", "property": "surface energy and band edges", "of": {"face": "(0 0 1)", "terminations": ["Si, with P at 0.75 Å, Si at 1.50 Å and P at 1.90 Å beneath it as cut", "P, with Si at 0.52 Å, P at 1.08 Å and Fe at 1.74 Å beneath it as cut"]}, "method": {"name": "r²SCAN on a slab, with HSE06 for the band edges that are marked so", "program": "dft", "known_error": "We haven't tested such a face's values against measurement."}, "notes": ["The surface stress is rough: in our test on one face of a metal, it went from 0.8 to 1.9 N/m with the mesh and the thickness.", "The cut breaks 15.7 Si–P (2.22 to 2.32 Å) bonds per nm², for the two new faces together.", "The slab's two sides differ, so its energy and stress are their means, and any pair of numbers is in the order of the terminations.", "The slab is bare and stoichiometric. A learned potential (PET-OMat) chose its cut and starting positions, from which r²SCAN relaxed it, with its middle held. A reconstruction may have been missed.", "The remaining notes are on the crystal's structure and ground state.", "The gap in r²SCAN is typically 20 to 30% too narrow, by our tests."], "caution": "Some of these results are doubtful; see the notes after them.", "values": {"mean_surface_energy_J_per_m2": 1.49, "ionisation_energy_eV": null, "electron_affinity_eV": null, "mean_tensile_surface_stress_averaged_over_directions_N_per_m": 1.1, "outer_atoms_move_out_from_slab_middle_A": [{"Si": -0.56}, {"P": -0.03}]}, "structure": {"cell": {"a": 4.873, "b": 5.545, "c": 6.06, "alpha": 85.34, "beta": 68.37, "gamma": 70.39}, "sites": [["Fe", "1a", 0, 0, 0], ["Si", "1a", 0.2385, 0.3382, 0.431], ["Si", "1a", 0.3458, 0.5999, 0.8853], ["Si", "1a", 0.681, 0.7771, 0.2165], ["Si", "1a", 0.8473, 0.9715, 0.6973], ["P", "1a", 0.1568, 0.0112, 0.3092], ["P", "1a", 0.3296, 0.2194, 0.7686], ["P", "1a", 0.6341, 0.3998, 0.1177], ["P", "1a", 0.7637, 0.6423, 0.5646]], "relaxed_in": "r²SCAN", "starting_structure": "a calculated one from the Materials Project", "slab": {"atoms": 36, "thickness_A": 22.5, "surface_cell": {"a": 4.87, "b": 5.54, "gamma": 70.4}}}, "ground_state": {"method": "r²SCAN", "program": "dft", "energy_above_hull_meV_per_atom": 0, "magnetic_order": "none"}, "notes_on_the_results": {"notes": ["Once relaxed, the slab seems to have an electric field inside, which tilts its levels from one face to the other. So its levels are unreliable, and aren't given as values.", "Relaxing forms new Si–Si bonds of 2.35 Å.", "It moves Si atoms by up to 1.1 Å, so the values are of a face that has rearranged, and may no longer end as it was cut.", "The slab has no gap, because its faces have states of their own or charge passes between them. Moments or a larger reconstruction could open a gap and lower the energy.", "Another cut of this face gives 1.55 J/m², as the mean of its two sides."]}, "run_times": {"this_property": ["The learned potential PET-OMat, first guess at the structure, which DFT may not use (9 atoms): 8 s on 4 vCPUs (AMD EPYC).", "The learned potential PET-OMat, screening and relaxations of candidate slabs, 4 runs (at most 128 atoms): from 67 s (1 face) to 7.2 min (16 faces) on 16 vCPUs (AMD EPYC), summing to 11 min.", "r²SCAN single point, 29 runs: from 14 s (27 atoms, 20 k-points, cell with vacuum) to 4.6 min (90 atoms, 49 k-points, cell with vacuum) on 16 vCPUs (AMD EPYC), summing to 38 min.", "r²SCAN single point, 8 runs: from 11 s (9 atoms, 100 k-points) to 24 s (27 atoms, 9 k-points, cell with vacuum) on 4 vCPUs, summing to 2.3 min.", "r²SCAN relaxation in a fixed cell, 11 runs (cell with vacuum): from 15 s (27 atoms, 9 k-points, 6 steps) to 3.2 min (72 atoms, 32 k-points, 7 steps) on 16 vCPUs (AMD EPYC), summing to 11 min.", "HSE06 single point with band energies (9 atoms, 120 k-points, bands at 8 k-points): 27 s on 16 vCPUs (AMD EPYC).", "r²SCAN single point with band energies, 2 runs (9 atoms, bands at 1 k-point): 12 s (60 k-points) and 19 s (120 k-points) on 4 vCPUs (Intel Xeon).", "r²SCAN single point with band energies (45 atoms, 30 k-points, bands at 29 k-points, cell with vacuum): 57 s on 16 vCPUs (AMD EPYC).", "HSE06 single point, 4 runs (cell with vacuum): from 4.3 min (27 atoms, 9 k-points) to 44 min (54 atoms, 10 k-points) on 16 vCPUs (AMD EPYC), summing to 77 min.", "Together these used 37 vCPU-hours.", "These runs were for 6 cuts of its faces together."]}}